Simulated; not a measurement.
{"formula": "MgNi6In5", "space_group": "Immm", "property": "orbital make-up of the electronic states", "method": {"name": "r²SCAN, with Löwdin's projections of the states", "program": "our DFT code", "known_error": "In our tests on 61 crystals, our DFT code and VASP agreed within 0.05 eV on a centre and 1 point on a share nine times in ten, but another choice of orbitals often changes a share by 10 to 60% of itself, and typically moves a centre by 0.1 eV, or by 0.3 for an early metal's d and 0.7 for a metal's p."}, "notes": ["Our DFT code projects the states on free atoms' orbitals, made orthogonal by Löwdin's method, and our own script averages over energy, so counts and shares are approximate.", "A shell's centre is the mean energy of the middle 80% of its filled states, over all its element's atoms, and its marks are the means around their 10% and 90% points. Its count includes its share of the bonds, so a formally empty shell has one too.", "Energies are from the Fermi level, and states are counted down to −12 eV, or −17 for In 5s and In 5p. A shell may have gaps between its marks, so its centre is a mean and needn't be a level. Weight in a distant band can pull a mark far out, and the centre too.", "Densities of states are of both spins, and are converged to about 5%, except beside narrow peaks and in dips. Those at the Fermi level are averaged over about 0.1 eV, so beside a steep edge they take in its tail.", "The rest of the states lies in shells that aren't named, such as most elements' outer s, or in no orbital, as between the atoms. Most metals' empty p shells aren't projected on, so their neighbours' counts and shares take in part of that weight.", "These states are calculated without spin–orbit coupling, which would split In 5p."], "structure": {"cell": {"a": 4.38, "b": 6.206, "c": 13.148}, "sites": [["Mg", "2a", 0, 0, 0], ["Ni", "4h", 0, 0.2408, 0.5], ["Ni", "8l", 0, 0.254, 0.1693], ["In", "2d", 0.5, 0, 0.5], ["In", "4i", 0, 0, 0.3315], ["In", "4j", 0.5, 0, 0.1592]], "relaxed_in": "r²SCAN", "starting_structure": "a calculated one from the Alexandria database"}, "values": {"filled_shells": {"Ni 3d": {"electrons_per_atom": 9.0, "centre_eV": -1.7, "lower_mark_eV": -2.9, "upper_mark_eV": -0.8}, "In 5s": {"electrons_per_atom": 1.1, "centre_eV": -6.62, "lower_mark_eV": -9.6, "upper_mark_eV": -3.4}, "In 5p": {"electrons_per_atom": 2.5, "centre_eV": -3.96, "lower_mark_eV": -8.0, "upper_mark_eV": -1.2}}, "states_at_the_fermi_level_per_eV_per_atom": 0.45, "mean_states_per_eV_per_atom_in_ranges_from_the_fermi_level": {"−1.5 to 0 eV": 1.42, "−0.3 to 0 eV": 0.58, "0 to 0.3 eV": 0.4, "0 to 1.5 eV": 0.28}, "shares_at_the_fermi_level_percent": {"Ni 3d": 61, "In 5p": 25, "In 5s": 5, "the rest": 9}, "states_at_the_fermi_level_per_eV_per_atom_of_its_element": {"Ni 3d": 0.55, "In 5s": 0.051, "In 5p": 0.27}}, "ground_state": {"method": "r²SCAN", "program": "our DFT code", "energy_above_hull_meV_per_atom": 70, "magnetic_order": "none"}, "notes_on_the_results": {"notes": ["Within 1.5 eV of the Fermi level the density of states, per eV and atom and averaged over about 0.1 eV, is highest (4.20) at −1.35 eV. It stays above half of that from −1.88 to −1.18 eV, which reaches beyond those 1.5 eV. Within 1.5 eV of the Fermi level it is lowest (0.17) at the upper end of that range.", "The remaining notes are on the crystal's structure and ground state.", "The crystal's relaxation began in space group C2/m with 12 atoms in the primitive cell, and ended within 0.03 Å of the higher symmetry of space group Immm."]}, "run_times": {"this_property": ["Our DFT code, r²SCAN single point with density of states (12 atoms, 441 k-points, 2,304-point k-mesh for the density of states): 47 s on 16 vCPUs (AMD EPYC)."]}}